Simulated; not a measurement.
{"formula": "GaPSe3S", "space_group": "P1", "property": "band gap", "method": {"name": "HSE06, without phonons or spin–orbit coupling, but for the values that name the coupling", "program": "dft", "known_error": "In our tests on 150 semiconductors to which it gave 1 to 4 eV, HSE06 missed the measured gap by 0.3 eV on average, and was up to about 1 eV too narrow in ionic ones."}, "notes": ["Coordinates of k are in the reciprocal axes of the conventional cell."], "structure": {"cell": {"a": 5.661, "b": 5.732, "c": 6.074, "alpha": 118.14, "beta": 116.98, "gamma": 89.82}, "sites": [["Ga", "1a", 0, 0, 0], ["P", "1a", 0.2413, 0.7492, 0.5071], ["Se", "1a", 0.3675, 0.405, 0.2536], ["Se", "1a", 0.5888, 0.1162, 0.7542], ["Se", "1a", 0.8767, 0.8496, 0.2528], ["S", "1a", 0.1428, 0.6465, 0.7424]], "relaxed_in": "r²SCAN+rVV10", "starting_structure": "a calculated one from the Open Quantum Materials Database"}, "values": {"band_gap_eV": 2.4, "gap_type": "indirect", "valence_top_at": "zone-boundary point k = (0.5, 0.5, −0.5)", "conduction_bottom_at": "zone-boundary point k = (0, 0, 0.5)", "least_direct_gap_eV": 2.9, "least_direct_gap_at": "zone-boundary point k = (0, 0, 0.5)", "band_gap_with_spin_orbit_eV": 2.39}, "ground_state": {"method": "r²SCAN+rVV10", "program": "dft", "energy_above_hull_meV_per_atom": 0, "band_gap_eV": 1.79, "magnetic_order": "none"}, "notes_on_the_results": {"notes": ["The gap with spin–orbit coupling is HSE06's, less the 0.01 eV that the coupling takes from the gap in r²SCAN on this structure."]}, "run_times": {"this_property": ["HSE06 single point with band energies (6 atoms, 4×4×4 k-mesh, bands at 3 k-points): 25 s on 16 vCPUs (AMD EPYC).", "r²SCAN single point, 2 runs (6 atoms): 9 s (4×4×4 k-mesh) and 31 s (294 k-points) on 4 vCPUs (AMD EPYC).", "r²SCAN single point with band energies (6 atoms, 4×4×4 k-mesh, bands at 246 k-points): 17 s on 16 vCPUs (AMD EPYC).", "r²SCAN single point with band energies, 2 runs (6 atoms, 4×4×4 k-mesh): 12 s (bands at 30 k-points) and 15 s (bands at 59 k-points) on 4 vCPUs (AMD EPYC).", "r²SCAN+SOC single point with band energies (6 atoms, 4×4×4 k-mesh, with a search for the band edges over many further k-points): 25 s on 16 vCPUs (AMD EPYC).", "Together these used 22 vCPU-minutes.", "Of these, the runs added for a study of the band edges with spin–orbit coupling (methods run: r²SCAN, r²SCAN+SOC) used 16 vCPU-minutes.", "A calculation may also rest on runs that weren't added for it."]}}